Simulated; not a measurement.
{"formula": "C16H18ClNO3", "space_group": "P2_1", "property": "electric field gradients and quadrupole couplings", "method": {"name": "r²SCAN+rVV10", "program": "dft", "known_error": "In our tests on 74 crystals, 83 quadrupole couplings of various elements lay typically 10% from the measured ones, and within 25% four times in five, though small ones can be far off."}, "notes": ["The gradients are for atoms at rest. Vzz is the tensor's principal value of largest size. A coupling is the size of eQVzz/h, for the isotope's tabulated quadrupole moment Q (Stone, IAEA, INDC(NDS)-0833, 2021). A site's number counts its element's sites in the structure's order.", "Our tests had no ²H, and no ¹⁴N in a molecule. Where water or a CH₃, NH₃ or NH₄ group turns, a measured coupling is an average, and can be far smaller.", "The remaining notes are on the crystal's structure and ground state.", "In a crystal of molecules, the gap in r²SCAN+rVV10 was typically 35 to 45% narrower than by G₀W₀ in our tests."], "caution": "Some of these results are doubtful; see the notes after them.", "structure": {"cell": {"a": 10.447, "b": 5.786, "c": 12.641, "beta": 107.3}, "sites": [["C", "2a", -0.0116, 0, 0.1073], ["C", "2a", 0.0678, 0.3674, 0.7003], ["C", "2a", 0.0108, 0.7266, 0.255], ["C", "2a", 0.0885, 0.6425, 0.8471], ["C", "2a", 0.039, 0.7931, 0.1587], ["C", "2a", 0.1171, 0.5776, 0.7504], ["C", "2a", 0.2037, 0.7291, 0.7026], ["C", "2a", 0.2519, 0.2861, 0.476], ["C", "2a", 0.2969, 0.195, 0.2659], ["C", "2a", 0.3418, 0.626, 0.7165], ["C", "2a", 0.301, 0.1574, 0.1585], ["C", "2a", 0.3522, 0.4383, 0.4415], ["C", "2a", 0.3413, 0.4028, 0.32], ["C", "2a", 0.3491, 0.3302, 0.1046], ["C", "2a", 0.3877, 0.5757, 0.2634], ["C", "2a", 0.3917, 0.5412, 0.1556], ["H", "2a", 0.0117, 0.0535, 0.033], ["H", "2a", 0.0352, 0.8098, 0.5676], ["H", "2a", 0.0908, 0.3138, 0.6257], ["H", "2a", 0.0514, 0.5668, 0.2962], ["H", "2a", 0.1265, 0.8059, 0.8864], ["H", "2a", 0.1029, 0.6846, 0.1259], ["H", "2a", 0.1402, 0.6263, 0.5347], ["H", "2a", 0.185, 0.9069, 0.5531], ["H", "2a", 0.2141, 0.8986, 0.7426], ["H", "2a", 0.2591, 0.0585, 0.3074], ["H", "2a", 0.268, -0.0052, 0.1172], ["H", "2a", 0.3335, 0.4514, 0.682], ["H", "2a", 0.3291, 0.6194, 0.4539], ["H", "2a", 0.3964, 0.615, 0.8044], ["H", "2a", 0.3996, 0.7323, 0.6758], ["H", "2a", 0.424, 0.7369, 0.3057], ["H", "2a", 0.4286, 0.6743, 0.1119], ["H", "2a", 0.4538, 0.9907, 0.5064], ["O", "2a", 0.1359, 0.3695, 0.4613], ["O", "2a", 0.2893, 0.0904, 0.5158], ["O", "2a", 0.4823, 0.3816, 0.5092], ["N", "2a", 0.136, 0.7724, 0.5818], ["Cl", "2a", 0.3587, 0.2764, 0.9718]], "relaxed_in": "r²SCAN+rVV10", "starting_structure": "a measured one from the Crystallography Open Database"}, "values": {"sites": {"C1": {"Vzz_1e21_V_per_m2": 3.0, "asymmetry": 0.13}, "C2": {"Vzz_1e21_V_per_m2": 2.75, "asymmetry": 0.14}, "C3": {"Vzz_1e21_V_per_m2": 3.31, "asymmetry": 0.04}, "C4": {"Vzz_1e21_V_per_m2": 2.71, "asymmetry": 0.22}, "C5": {"Vzz_1e21_V_per_m2": 2.89, "asymmetry": 0.19}, "C6": {"Vzz_1e21_V_per_m2": 2.51, "asymmetry": 0.53}, "C7": {"Vzz_1e21_V_per_m2": 3.48, "asymmetry": 0.19}, "C8": {"Vzz_1e21_V_per_m2": 4.08, "asymmetry": 0.4}, "C9": {"Vzz_1e21_V_per_m2": 3.04, "asymmetry": 0.06}, "C10": {"Vzz_1e21_V_per_m2": 1.11, "asymmetry": 0.21}, "C11": {"Vzz_1e21_V_per_m2": 2.45, "asymmetry": 0.24}, "C12": {"Vzz_1e21_V_per_m2": 2.94, "asymmetry": 0.34}, "C13": {"Vzz_1e21_V_per_m2": 2.56, "asymmetry": 0.39}, "C14": {"Vzz_1e21_V_per_m2": -3.64, "asymmetry": 0.71}, "C15": {"Vzz_1e21_V_per_m2": 3.12, "asymmetry": 0.09}, "C16": {"Vzz_1e21_V_per_m2": 2.43, "asymmetry": 0.27}, "H1": {"Vzz_1e21_V_per_m2": 2.89, "asymmetry": 0.07, "isotope": "2H", "quadrupole_coupling_size_MHz": 0.2, "highest_NQR_line_MHz": 0.153}, "H2": {"Vzz_1e21_V_per_m2": 2.53, "asymmetry": 0.04, "isotope": "2H", "quadrupole_coupling_size_MHz": 0.175, "highest_NQR_line_MHz": 0.133}, "H3": {"Vzz_1e21_V_per_m2": 2.75, "asymmetry": 0.08, "isotope": "2H", "quadrupole_coupling_size_MHz": 0.19, "highest_NQR_line_MHz": 0.146}, "H4": {"Vzz_1e21_V_per_m2": 2.78, "asymmetry": 0.06, "isotope": "2H", "quadrupole_coupling_size_MHz": 0.192, "highest_NQR_line_MHz": 0.147}, "H5": {"Vzz_1e21_V_per_m2": 2.85, "asymmetry": 0.08, "isotope": "2H", "quadrupole_coupling_size_MHz": 0.197, "highest_NQR_line_MHz": 0.151}, "H6": {"Vzz_1e21_V_per_m2": 2.86, "asymmetry": 0.05, "isotope": "2H", "quadrupole_coupling_size_MHz": 0.198, "highest_NQR_line_MHz": 0.151}, "H7": {"Vzz_1e21_V_per_m2": 2.41, "asymmetry": 0.04, "isotope": "2H", "quadrupole_coupling_size_MHz": 0.166, "highest_NQR_line_MHz": 0.126}, "H8": {"Vzz_1e21_V_per_m2": 2.05, "asymmetry": 0.04, "isotope": "2H", "quadrupole_coupling_size_MHz": 0.141, "highest_NQR_line_MHz": 0.107}, "H9": {"Vzz_1e21_V_per_m2": 2.63, "asymmetry": 0.06, "isotope": "2H", "quadrupole_coupling_size_MHz": 0.181, "highest_NQR_line_MHz": 0.139}, "H10": {"Vzz_1e21_V_per_m2": 2.82, "asymmetry": 0.07, "isotope": "2H", "quadrupole_coupling_size_MHz": 0.195, "highest_NQR_line_MHz": 0.15}, "H11": {"Vzz_1e21_V_per_m2": 2.92, "asymmetry": 0.06, "isotope": "2H", "quadrupole_coupling_size_MHz": 0.201, "highest_NQR_line_MHz": 0.154}, "H12": {"Vzz_1e21_V_per_m2": 2.76, "asymmetry": 0.03, "isotope": "2H", "quadrupole_coupling_size_MHz": 0.191, "highest_NQR_line_MHz": 0.145}, "H13": {"Vzz_1e21_V_per_m2": 2.6, "asymmetry": 0.01, "isotope": "2H", "quadrupole_coupling_size_MHz": 0.18, "highest_NQR_line_MHz": 0.135}, "H14": {"Vzz_1e21_V_per_m2": 2.81, "asymmetry": 0.03, "isotope": "2H", "quadrupole_coupling_size_MHz": 0.194, "highest_NQR_line_MHz": 0.147}, "H15": {"Vzz_1e21_V_per_m2": 2.73, "asymmetry": 0.03, "isotope": "2H", "quadrupole_coupling_size_MHz": 0.189, "highest_NQR_line_MHz": 0.143}, "H16": {"Vzz_1e21_V_per_m2": 2.75, "asymmetry": 0.06, "isotope": "2H", "quadrupole_coupling_size_MHz": 0.19, "highest_NQR_line_MHz": 0.146}, "H17": {"Vzz_1e21_V_per_m2": 2.87, "asymmetry": 0.06, "isotope": "2H", "quadrupole_coupling_size_MHz": 0.198, "highest_NQR_line_MHz": 0.152}, "H18": {"Vzz_1e21_V_per_m2": 3.43, "asymmetry": 0.16, "isotope": "2H", "quadrupole_coupling_size_MHz": 0.237, "highest_NQR_line_MHz": 0.187}, "O1": {"Vzz_1e21_V_per_m2": -13.0, "asymmetry": 0.6, "isotope": "17O", "quadrupole_coupling_size_MHz": 8.04, "highest_NQR_line_MHz": 2.27}, "O2": {"Vzz_1e21_V_per_m2": -12.1, "asymmetry": 0.5, "isotope": "17O", "quadrupole_coupling_size_MHz": 7.5, "highest_NQR_line_MHz": 2.15}, "O3": {"Vzz_1e21_V_per_m2": -16.8, "asymmetry": 0.96, "isotope": "17O", "quadrupole_coupling_size_MHz": 10.4, "highest_NQR_line_MHz": 2.76}, "N": {"Vzz_1e21_V_per_m2": 2.66, "asymmetry": 0.28, "isotope": "14N", "quadrupole_coupling_size_MHz": 1.32, "highest_NQR_line_MHz": 1.08}, "Cl": {"Vzz_1e21_V_per_m2": 34.8, "asymmetry": 0.09, "Vzz_axis": "towards a neighbouring C", "isotope": "35Cl", "quadrupole_coupling_size_MHz": 68.7, "highest_NQR_line_MHz": 34.4}}}, "ground_state": {"method": "r²SCAN+rVV10", "program": "dft", "energy_above_hull_meV_per_atom": 182, "magnetic_order": "none"}, "notes_on_the_results": {"notes": ["Among the atoms of Cl, Vzz lies along 2 different directions.", "By Löwdin's projections, Cl's p orbital along the axis of Vzz holds 1.28 electrons, and the two across it 1.94 each on average. These counts move charge from anions to cations, so they compare only between sites with like neighbours, and to about 0.03 electron. In our tests such counts followed large changes of a gradient, but not always those of about 10%.", "Where the asymmetry is near 1, Vzz's sign and axis say little.", "The remaining notes are on the crystal's structure and ground state.", "The crystal's relaxation moved far from the starting structure.", "Its volume ends 8% smaller than in the measured structure from which it began. The calculation leaves out thermal and zero-point expansion."]}, "run_times": {"this_property": ["r²SCAN+rVV10 single point with electric field gradients (78 atoms, 60 k-points): 29 s on 16 vCPUs (Intel Xeon).", "r²SCAN+rVV10 single point (78 atoms, 60 k-points): 98 s on 16 vCPUs (Intel Xeon).", "Together these used 34 vCPU-minutes."]}}